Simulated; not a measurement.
{"property": "core-level binding energies and their shifts (XPS)", "surface": "bare Cu(111)", "species": "What this step leaves on the surface.", "step": "Ligand's decomposition on a metal, on bare Cu(111): first NMe₂ is adsorbed alone; and in this step it breaks at its N–C bond", "equation": "NMe₂* → NMe* + CH₃*", "notation": "A star marks what is bound to the surface.", "molecules": ["HNMe₂, dimethylamine"], "structure_from": "r²SCAN+rVV10 in our DFT code relaxed it, after a search with a learned potential. In that functional the step's energy is +0.22 eV, where a negative one is downhill. That doesn't show that the step occurs, and the product may have lower forms.", "series": ["Core levels after a step on several surfaces: first NMe₂ is adsorbed alone; and in this step it breaks at its N–C bond, changing the surface"], "slab": "The slab was cut from the bulk crystal, with 4 atomic layers. The lowest 2 are held at the bulk's places. Here its cell has 64 Cu, 2 C, N and 6 H in all, on 0.88 nm², which makes 1.14 of the added species per nm².", "definition": "A binding energy is the energy that takes one electron out of that atom's core shell, with the other electrons relaxed and the nuclei held, as in the main line of an X-ray photoelectron spectrum (XPS). It counts from the Fermi level. For a shift from a gas, the clean face's work function is added. A shift is this line less the other, so that a positive one is a higher binding energy. Its initial-state part is the change in the depth of the shell's Kohn–Sham level without a hole, and its final-state part is the rest, which is negative where the hole is better screened. Satellites, multiplets and vibrations are left out.", "method": "Plane-wave PAW DFT in VASP 6.6.1, in r²SCAN, RPBE and PBEsol, all on that one structure, with a cutoff of 450 eV, real-space projectors, Gaussian smearing of 0.15 eV, a shifted 4×4 mesh, and the Coulomb kernel cut off across the vacuum. The PAW files are Cu, C, N_GW and H. Each energy is the difference of two self-consistent total energies, with and without the hole (ΔSCF). The hole is spherical and has no spin, and the rest of the core is frozen. The runs have no spin. The electron goes to the Fermi level. Our own classical correction, for a charge and its mirror image with the calculated dipole, takes out the repulsion of the hole's periodic images. Charges are Bader's, from critic2, and count the hole's own. They're only a rough guide to a shift, since a hole makes its atom's basin swell, and the border between two atoms of one element moves easily. So a species' gain of Bader electrons overstates what the hole draws from the slab, most of all where its atom is bonded to the surface. A bond here is a distance within about 0.4 Å of the sum of two covalent radii.", "scale": "The calculation gives only differences, so each functional is made to match one measured line of each element, which no shift depends on: N 1s at 405.52 eV in NH3 gas (as given by Jana and Herbert, 2023); C 1s at 290.84 eV in CH4 gas (as given by Wang and Chong, 2025); Cu 2p3/2 at 932.7 eV from the Fermi level in copper (as given by the X-Ray Data Booklet).", "known_errors": "Our lab check was on faces of metals, clean and with atoms or small molecules. r²SCAN missed 19 measured shifts of the substrate's own top atoms by 0.07 eV on average, or 20% of their mean size (RPBE by 0.06 eV and PBEsol by 0.06 eV), and by 0.1 at most, and had the right sign in 15 of the 15 of 0.2 eV or more. It missed 34 binding energies by 0.20 eV on average, or 0.05% (RPBE by 0.26 eV and PBEsol by 0.27 eV), and by 0.7 at most. In a change of those from one species or surface to another it missed by 0.29 eV, or 23% of the changes' mean size. That met our own marks. It had no case like this one, with such a species on this sort of substrate, so these values' errors may be larger. On the molecules by which we chose the PAW files, r²SCAN's shifts differed on average from those of all-electron PySCF, whose whole core relaxes, by 0.04 eV for N (1%; 8 molecules; 0.02 eV in the final-state part alone), 0.05 eV for C (1%; 10 molecules; 0.03 eV in the final-state part alone) and 0.09 eV for Cu (16%; 3 molecules; 0.10 eV in the final-state part alone). In tests on Al, Cu or Ru, a line moved by 0.02 eV on average and 0.07 at most with the holes twice as far apart, at the same coverage (6 holes, in PBEsol); by 0.01 eV on average and 0.02 at most with a finer k-mesh (6 holes, in PBEsol); by 0.04 eV on average and 0.14 at most with a cutoff of 600 eV and exact projectors (6 holes, in r²SCAN). At the top of a tall species the holes' distance moved one by 0.11 eV. No thicker slab of a metal was tested. No shift of a surface species from a free molecule was checked against measurements, and such a one also has the error of the face's vacuum level. The lines are for this coverage, and include the field of the species in the other cells. In three PBEsol tests outside metals, a quarter of the coverage moved a line by 0.14 to 0.37 eV, or 14 to 27% of the species' change to the vacuum level. A line also depends on its structure: bonds 0.02 Å shorter moved one molecule's Hf 4f by 0.22 eV.", "substrate": {"about": "Its own lines are of a hole in a supercell of 64 atoms of the bulk crystal, at the slab's calculated lattice. The scales' crystals have lattices of their own, so even a pure metal's line can differ a little from the one that sets its scale.", "binding_energy_eV": {"Cu 2p3/2": {"r²SCAN": 932.8, "RPBE": 932.81, "PBEsol": 932.81}}, "clean_face's_work_function_eV": {"r²SCAN": 4.85, "RPBE": 4.61, "PBEsol": 4.92}, "work_function_with_the_species_in_r²SCAN_eV": 4.24}, "lines": [{"line": "N 1s", "atom": "N1", "which_is": "N in CH3N, bonded to C, and to 3 Cu of the surface", "atoms_like_it_with_itself": 1, "bond_lengths_ang": {"C": [1.45], "surface Cu": [1.89, 1.89, 1.9]}, "height_over_the_clean_face's_outermost_heavy_atom_ang": 1.2, "binding_energy_eV": {"r²SCAN": 396.44, "RPBE": 396.58, "PBEsol": 396.82}, "shifts": [{"from": "free HNMe2's N bonded to H and 2 C", "eV": {"r²SCAN": -3.57, "RPBE": -3.65, "PBEsol": -3.22}, "initial-state_part_in_r²SCAN_eV": 1.39, "final-state_part_in_r²SCAN_eV": -4.96}], "in_r²SCAN": {"bader_charge_without_and_with_the_hole_e": [-1.11, -1.15], "species'_gain_of_bader_electrons_with_the_hole": 0.91, "correction_for_the_hole's_images_already_included_eV": 0.0}}, {"line": "C 1s", "atom": "C2", "which_is": "C in CH3, bonded to 3 H, and to 3 Cu of the surface", "atoms_like_it_with_itself": 1, "bond_lengths_ang": {"H": [1.1, 1.1, 1.1], "surface Cu": [2.19, 2.2, 2.22]}, "height_over_the_clean_face's_outermost_heavy_atom_ang": 1.7, "binding_energy_eV": {"r²SCAN": 283.68, "RPBE": 283.78, "PBEsol": 283.83}, "shifts": [{"from": "free HNMe2's C bonded to 3 H and N", "eV": {"r²SCAN": -2.87, "RPBE": -2.96, "PBEsol": -2.66}, "initial-state_part_in_r²SCAN_eV": 0.87, "final-state_part_in_r²SCAN_eV": -3.74}], "in_r²SCAN": {"bader_charge_without_and_with_the_hole_e": [-0.41, -1.2], "species'_gain_of_bader_electrons_with_the_hole": 0.64, "correction_for_the_hole's_images_already_included_eV": -0.01}}, {"line": "C 1s", "atom": "C3", "which_is": "C in CH3N, bonded to 3 H and N", "atoms_like_it_with_itself": 1, "bond_lengths_ang": {"H": [1.09, 1.09, 1.1], "N": [1.45]}, "height_over_the_clean_face's_outermost_heavy_atom_ang": 2.7, "binding_energy_eV": {"r²SCAN": 284.93, "RPBE": 284.99, "PBEsol": 284.94}, "shifts": [{"from": "free HNMe2's C bonded to 3 H and N", "eV": {"r²SCAN": -1.62, "RPBE": -1.76, "PBEsol": -1.54}, "initial-state_part_in_r²SCAN_eV": 0.92, "final-state_part_in_r²SCAN_eV": -2.54}], "in_r²SCAN": {"bader_charge_without_and_with_the_hole_e": [0.42, -0.73], "species'_gain_of_bader_electrons_with_the_hole": 0.61, "correction_for_the_hole's_images_already_included_eV": -0.08}}, {"line": "Cu 2p3/2", "atom": "Cu4", "which_is": "surface Cu bonded to 9 Cu, and to C of the species", "atoms_like_it_with_itself": 3, "bond_lengths_ang": {"Cu": "2.48 to 2.55", "species C": [2.22]}, "height_over_the_clean_face's_outermost_heavy_atom_ang": 0.0, "binding_energy_eV": {"r²SCAN": 932.64, "RPBE": 932.65, "PBEsol": 932.66}, "shifts": [{"from": "the substrate's own line", "eV": {"r²SCAN": -0.16, "RPBE": -0.16, "PBEsol": -0.15}, "initial-state_part_in_r²SCAN_eV": -0.19, "final-state_part_in_r²SCAN_eV": 0.03}], "in_r²SCAN": {"bader_charge_without_and_with_the_hole_e": [0.12, 0.62], "range_of_the_like_atoms'_initial-state_shifts_from_this_one_eV": [-0.05, 0.03], "correction_for_the_hole's_images_already_included_eV": 0.0}}, {"line": "Cu 2p3/2", "atom": "Cu5", "which_is": "surface Cu bonded to 9 Cu, and to N of the species", "atoms_like_it_with_itself": 3, "bond_lengths_ang": {"Cu": "2.45 to 2.64", "species N": [1.9]}, "height_over_the_clean_face's_outermost_heavy_atom_ang": 0.1, "binding_energy_eV": {"r²SCAN": 932.57, "RPBE": 932.6, "PBEsol": 932.61}, "shifts": [{"from": "the substrate's own line", "eV": {"r²SCAN": -0.23, "RPBE": -0.21, "PBEsol": -0.2}, "initial-state_part_in_r²SCAN_eV": 0.02, "final-state_part_in_r²SCAN_eV": -0.25}], "in_r²SCAN": {"bader_charge_without_and_with_the_hole_e": [0.2, 0.68], "correction_for_the_hole's_images_already_included_eV": 0.0}}], "agreement_of_the_functionals": {"shifts_whose_sign_they_agree_on": 5, "shifts_whose_sign_they_disagree_on": 0, "their_mean_span": "0.20 eV, or 12% of the shifts' mean size"}, "clean_face's_top_atoms'_binding_energies_in_r²SCAN_eV": ["Cu bonded to 9 Cu, 0.0 Å deep: 932.48", "Cu bonded to 12 Cu, 2.0 Å deep: 932.77"], "structure": {"about": "In Å, with z along the outward normal. The atoms with lines are numbered, and the rest of the species and the slab's nearest atoms follow.", "cell_ang": [[10.07, 0.0, 0.0], [-5.035, 8.721, 0.0], [0.0, 0.0, 20.0]], "atoms": ["N1 0.00 0.00 0.00", "C2 3.75 -0.74 0.52", "C3 -0.01 0.03 1.45", "Cu4 3.78 0.72 -1.16", "Cu5 -1.33 0.77 -1.13", "H 3.74 0.28 0.94", "H 2.86 -1.24 0.92", "H 4.61 -1.24 0.97", "H -0.07 1.06 1.82", "H 0.89 -0.42 1.87", "H -0.87 -0.52 1.85", "Cu -0.01 -1.52 -1.13", "Cu 1.27 0.80 -1.15", "Cu 2.55 -1.46 -1.16", "Cu 5.01 -1.44 -1.15", "Cu -3.78 0.76 -1.24", "Cu -2.54 2.93 -1.22", "Cu -2.51 1.45 -3.23", "Cu 2.50 1.45 -3.21", "Cu 5.02 2.92 -1.22", "Cu 5.01 1.46 -3.24", "Cu 3.76 -0.72 -3.25", "Cu 2.52 2.94 -1.23", "Cu -2.55 -1.46 -1.24", "Cu -0.01 2.95 -1.23", "Cu -1.26 -0.71 -3.24", "Cu -0.01 1.45 -3.25", "Cu -1.27 5.06 -1.23", "Cu 1.25 -0.72 -3.22", "Cu -3.80 -0.72 -3.23", "Cu -1.27 3.64 -3.26"]}, "run_times": ["the ground state of a slab in VASP, in PBEsol and then RPBE and then r²SCAN (73 atoms): 2,202 s on 16 vCPUs (AMD EPYC).", "a core hole of a slab in VASP, in PBEsol and then RPBE and then r²SCAN, 5 runs (73 atoms): 1,601 to 2,598 s each on 16 vCPUs (AMD EPYC, Intel Xeon)."]}